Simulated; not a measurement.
{"formula": "YAgHfS4", "space_group": "Imma", "property": "surface energy and band edges", "of": {"face": "(0 0 1)", "terminations": ["half a plane of Ag, with 2 S at 1.20 Å beneath it as cut", "half a plane of Ag, with Hf2S4 at 1.33 Å beneath it as cut"]}, "method": {"name": "r²SCAN on a slab", "program": "dft"}, "notes": ["The cut leaves half of one plane on each side, and a face that ends in a whole plane can have very different values.", "The cut breaks 3.4 Ag–S (2.54 to 2.57 Å), 3.4 Hf–S (2.53 Å) and 3.4 Y–S (2.75 Å) bonds per nm², for the two new faces together.", "The slab's two sides differ, so its energy and stress are their means, and any pair of numbers is in the order of the terminations.", "The slab is bare and stoichiometric. A learned potential (PET-OMat) chose its cut.", "The values leave out spin–orbit coupling.", "The remaining notes are on the crystal's structure and ground state.", "r²SCAN puts Cu's and Ag's filled d levels too high, so such a compound's gap is typically 0.6 to 1.1 eV too narrow, and can close."], "caution": "Some of these results are doubtful; see the notes after them.", "values": {"mean_surface_energy_J_per_m2": null, "ionisation_energy_eV": null, "electron_affinity_eV": null}, "structure": {"cell": {"a": 7.56, "b": 7.89, "c": 11.002}, "sites": [["Ag", "4e", 0, 0.25, 0.6291], ["Y", "4a", 0, 0, 0], ["Hf", "4c", 0.25, 0.25, 0.25], ["S", "8h", 0, 0.0276, 0.249], ["S", "8i", 0.2439, 0.25, 0.0198]], "relaxed_in": "r²SCAN", "starting_structure": "a calculated one from the Alexandria database", "slab": {"atoms": 84, "thickness_A": 16.5, "surface_cell": {"a": 7.89, "b": 15.12, "gamma": 90.0}}}, "ground_state": {"method": "r²SCAN", "program": "dft", "energy_above_hull_meV_per_atom": 0, "magnetic_order": "none"}, "notes_on_the_results": {"notes": ["As cut, the slab seems to have an electric field inside, from a polar cut or from charge that passes between its sides, and it wasn't relaxed. Another termination of this face needn't have one. Such a field tilts a slab's levels, and makes its energy depend on its thickness. So its figures are unreliable, and none is given as a value."], "on_the_method": {"known_error": "None applies, since it gives no value."}}, "run_times": {"this_property": ["The learned potential PET-OMat, first guess at the structure, which DFT may not use (14 atoms): 8 s on 4 vCPUs (Intel Xeon).", "The learned potential PET-OMat, screening and relaxations of candidate slabs, 3 runs (at most 128 atoms): from 2.3 min (1 face) to 13 min (12 faces) on 16 vCPUs (AMD EPYC), summing to 18 min.", "r²SCAN single point, 20 runs: from 8 s (28 atoms, 30 k-points) to 3.3 min (84 atoms, 28 k-points, cell with vacuum) on 16 vCPUs (AMD EPYC), summing to 17 min.", "r²SCAN single point, 2 runs: 10 s (14 atoms, 45 k-points) and 27 s (28 atoms, 24 k-points) on 4 vCPUs (AMD EPYC).", "r²SCAN relaxation in a fixed cell, 6 runs (6 k-points, cell with vacuum): from 43 s (56 atoms, 6 steps) to 4.2 min (84 atoms, 11 steps) on 16 vCPUs (AMD EPYC), summing to 14 min.", "r²SCAN single point with band energies, 3 runs (84 atoms, cell with vacuum): from 2.4 min to 3.6 min (both of those: 6 k-points, bands at 17 k-points) on 16 vCPUs (AMD EPYC), summing to 8.6 min.", "r²SCAN single point with band energies, 2 runs (14 atoms, bands at 1 k-point): 7 s (3×3×3 k-mesh) and 8 s (48 k-points) on 4 vCPUs (AMD EPYC).", "HSE06 single point, 4 runs: from 17 s (14 atoms, 48 k-points) to 5.6 min (56 atoms, 6 k-points, cell with vacuum) on 16 vCPUs (AMD EPYC), summing to 8.7 min.", "Together these used 18 vCPU-hours.", "These runs were for 5 cuts of its faces together."]}}